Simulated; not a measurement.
{"formula": "AmS2O9", "space_group": "P-1", "property": "refractive index and optical absorption", "method": {"name": "r²SCAN by independent particles, moved to HSE06's gap, without excitons, local fields, phonons or spin–orbit coupling", "program": "dft", "known_error": "We have no test on magnets, and in our tests on 54 other crystals with direct gaps over 1.2 eV, it missed the refractive index measured below the gap by 3% on average."}, "notes": ["Spin–orbit coupling, which is left out, splits a partly filled f shell, and may change the gap and this spectrum markedly.", "The onsets share the error of HSE06's gap. We have no test on such magnets, and in our tests on four magnetic dioxides of actinides HSE06 missed the measured gap by 0.3 eV on average.", "The remaining notes are on the crystal's structure and ground state.", "Nearly all the compounds of Am from which the hull is built are copies of like elements' compounds, so a missing competing phase is likelier than usual.", "A partly filled 5f shell has several states in r²SCAN, and a calculation can end in one that is up to 0.1 eV per atom above the lowest, with another gap and another ranking of the magnetic orders. In our tests against measurement, r²SCAN bound trivalent americium too weakly, by about 0.8 eV for each Am atom, and tetravalent by 0.4. So it can make americium divalent where it really isn't.", "r²SCAN puts the filled 5f levels of americium too high and the empty ones too low, so the real gap may be much wider than r²SCAN's, as it was by 1.5 to 2 eV in our tests of three dioxides.", "r²SCAN can choose the wrong magnetic order, or give one to a crystal that really has none."], "caution": "Some of these results are doubtful; see the notes after them.", "structure": {"cell": {"a": 6.4, "b": 6.807, "c": 8.044, "alpha": 88.04, "beta": 79.29, "gamma": 76.3}, "sites": [["Am", "2i", 0.2049, 0.2094, 0.2546], ["S", "2i", 0.0179, 0.7543, 0.1468], ["S", "2i", 0.4005, 0.2538, 0.6489], ["O", "2i", 0.0327, 0.7877, 0.6065], ["O", "2i", 0.0232, 0.2912, 0.0169], ["O", "2i", 0.0977, 0.5736, 0.2391], ["O", "2i", 0.1469, 0.903, 0.139], ["O", "2i", 0.212, 0.1305, 0.7422], ["O", "2i", 0.3328, 0.3197, 0.4886], ["O", "2i", 0.3964, 0.4122, 0.7609], ["O", "2i", 0.4071, 0.9132, 0.3766], ["O", "2i", 0.4428, 0.2046, 0.1161]], "relaxed_in": "r²SCAN", "starting_structure": "a guess, made by putting other elements into another crystal's structure, with its cell estimated from like compounds, by learned potentials and a fit to DFT's volumes"}, "values": {"refractive_index_at_long_wavelengths": 1.77, "electronic_permittivity": 3.12, "refractive_index_at_589_nm": 1.83, "refractive_index_at_589_nm_by_polarisation": {"at 9° from b": 1.74, "at 40° from a": 1.83, "at 49° from c": 1.91}, "birefringence_at_long_wavelengths": 0.182, "birefringence_at_589_nm": 0.161, "abbe_number": 10, "onset_of_direct_absorption_at_1_per_μm_eV": 2.8, "onset_above_band_gap_eV": 0.02, "onset_of_direct_absorption_at_10_per_μm_eV": 2.93, "direct_absorption_at_589_nm_per_μm": 0, "efficiency_of_an_ideal_solar_cell_0.5_μm_thick_by_direct_absorption_percent": 7.0}, "ground_state": {"method": "r²SCAN", "program": "dft", "energy_above_hull_meV_per_atom": 71, "magnetic_order": "ferromagnetic", "kind_of_order_is_decided_in_this_method": false}, "notes_on_the_results": {"notes": ["Every transition is moved up by 1.50 eV, which makes the least direct gap 2.78 eV, as in HSE06. That is also its band gap, to within 0.02 eV.", "The transition across r²SCAN's least direct gap, at Γ, is forbidden or nearly so: its Kane energy 2|p|²/m is under 0.01 eV. No transition at that point up to 3.0 eV higher has a mean Kane energy of 1 eV.", "Some polarisation reaches 1 per μm at 2.78 eV, and at 3.94 eV all of them do, a spread of 1.16 eV. The first polarisation lies at 38° from c and the last at 41° from a, 84° apart.", "Up to 10 eV, the mean ε₂, smoothed by 0.1 eV, has 6 peaks, of which the lowest in energy and the most prominent are 1.1 at 3.0 eV, 0.75 at 3.9 eV, 1.4 at 7.2 eV and 1.3 at 9.3 eV.", "Sunlight (AM1.5G) offers 3.3 mA/cm² above the band gap of 2.77 eV, of which a film 500 nm thick on a mirror, with no reflection at its front, absorbs 3.1. With only the radiative loss of a perfect absorber with that gap, a film's efficiency would be 7.0%. That is as uncertain as the absorption near the edge.", "The shift exceeds the gap that it corrects, so the strength of the absorption near the edge is uncertain. Where that absorption is strong, the index is uncertain too, even at long wavelengths. In a magnet one shift for all transitions is crude, and those within an ion's own shell, which colour many such crystals, are missing. Local fields, which are strong in a molecule or a molecular ion, would lower the index most along its bonds, and can halve the birefringence. With Am, spin–orbit coupling could lower the edge by anything from almost nothing to about 1.2 eV, and no value from this spectrum is corrected for that. If p, d or f levels of Am form a band edge, spin–orbit coupling mixes them, which can brighten a weak or forbidden transition, though not one that parity forbids, and can shrink the spread between polarisations. r²SCAN misplaces the f levels of Am, so the transitions from or to them are unreliable.", "The remaining notes are on the crystal's structure and ground state.", "The ground state's moments on americium are the spins alone, without the orbital moments that spin–orbit coupling brings. The real moments on americium, and their order, may be quite different, or they may vanish.", "The magnetic order is undecided, since the lowest states are too close to rank with confidence."]}, "run_times": {"this_property": ["HSE06 single point with band energies, 2 runs (24 atoms, 24 k-points, bands at 7 k-points, spin-polarised): 11 to 13 min each on 16 vCPUs (Intel Xeon).", "PBEsol+U single point, 2 runs (24 atoms, 12 k-points, spin-polarised): 25 to 33 s each on 4 vCPUs (Intel Xeon).", "PBEsol+U search for the lowest filling of the orbitals (24 atoms, 12 k-points, spin-polarised, light settings): 67 s on 4 vCPUs (Intel Xeon).", "r²SCAN single point with independent-particle optics, 2 runs (24 atoms, 144 k-points, spin-polarised): 2.8 min (1 k-point for the optics, 55 empty bands) and 25 min (96 empty bands, k·p interpolation between the k-points) on 16 vCPUs (Intel Xeon).", "Together these used 14 vCPU-hours."]}}